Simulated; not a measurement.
{"formula": "Ba2Pd5Sn4", "space_group": "Fmmm", "property": "Bader charges", "method": {"name": "r²SCAN, with Bader's analysis of the density", "program": "our DFT code", "known_error": "In our tests on over 100 crystals, our DFT code's and VASP's mean charges of an element differed by 0.01 e in the median, and by about 0.3 e at most, in perchlorates, where our DFT code's match a calculation with all the electrons."}, "notes": ["Sites are numbered by element in the order of the structure's list, and are given only where an element's atoms differ by 0.05 e or more.", "A Bader charge is not an oxidation state: in a salt it's usually smaller, and in an alloy it also counts how the atoms share the space.", "Our own script averages the atoms' charges, and gives any maximum of the density on a bond between two like atoms of a non-metal or metalloid to those atoms.", "Electrons between the atoms, as in an electride, count as an atom's unless the density has a maximum there.", "The values leave out spin–orbit coupling."], "structure": {"cell": {"a": 6.284, "b": 11.102, "c": 15.504}, "sites": [["Ba", "8i", 0, 0, 0.362], ["Pd", "4a", 0, 0, 0], ["Pd", "8e", 0.25, 0.25, 0], ["Pd", "8f", 0.25, 0.25, 0.25], ["Sn", "16m", 0, 0.1616, 0.1268]], "relaxed_in": "r²SCAN", "starting_structure": "a calculated one from the Alexandria database"}, "values": {"mean_charges_e": {"Ba": 1.33, "Pd": -0.71, "Sn": 0.22}, "charges_of_unlike_sites_e": {"Pd1": -0.69, "Pd2": -0.67, "Pd3": -0.77}, "mean_basin_volumes_Å3": {"Ba": 28.3, "Pd": 23.7, "Sn": 23.8}}, "ground_state": {"method": "r²SCAN", "program": "our DFT code", "energy_above_hull_meV_per_atom": 51, "magnetic_order": "none"}, "notes_on_the_results": {"notes": ["The remaining notes are on the crystal's structure and ground state.", "Another structure of this formula, one built by analogy with a form of Ba₂Pd₅Ge₄, in space group Cmce, lies 41 meV per atom below the crystal."]}, "run_times": {"this_property": ["Our DFT code, r²SCAN single point with Bader charges (11 atoms, 384 k-points): 26 s on 16 vCPUs (Intel Xeon)."]}}